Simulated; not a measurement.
{"material": "amorphous Si₀.₇Ti₀.₃O₂ on InP", "family": "amorphous insulators on silicon, germanium and other cubic channels", "design": {"channel": "InP", "host": "Si", "guest": "Ti", "share": 0.3, "nitrogen": 0}, "what": "one cell of amorphous Si₀.₇Ti₀.₃O₂", "formula": "Ti11O74Si26", "method": "Quenched from the melt with the learned potential PET-MAD, which also gave the vibrations, and relaxed with its cell in r²SCAN (our DFT code). The gap with vibrations is from one snapshot, so its difference from the gap at rest is noisy. A gap is at Γ. It passes over one filled level for every 20 anions, and up to as many empty ones that are spread over fewer than ten atoms. The optical permittivity is from r²SCAN in VASP.", "check_against_measurements": {"summary": "This method failed its check, against internal photoemission from one group on 12 channels and photoemission from seven groups on silicon. Between channels, a change in the insulator's conduction edge over the channel's valence edge was 0.68 eV off (root mean square), where 0.5 was allowed and predicting no change gives 0.70. A change of insulator was 0.69 eV off for electrons, against 0.64, and 0.87 for holes, against 0.92. Without silica, both were about twice as far off as predicting no change. Against internal photoemission, the conduction edges of insulators other than silica lay 0.5 eV too low on silicon, on average, and 0.5 eV too high on germanium. Barriers for holes were 0.7 eV too high on average, and Al₂O₃'s and HfO₂'s on silicon 0.9 to 2.3 eV too high. Nine of the alloy channels weren't compared, SiGe among them. The channel's gap, which the barrier for electrons subtracts, is unchecked, as are the density, the permittivity and the bonds.", "properties": {}}, "caveats": ["By our own rule, a cell is partly crystallised if its cations' strongest Bragg peak is over half a perfect crystal's. Glassy ones have 0.15 to 0.4 of it, and some lie between.", "The hybrid's gaps of these glasses can miss those of real films by about 2 eV either way. Silica's is 9.9 eV against a measured 8.9 (Afanas'ev and Stesmans, 2000)."], "quench_ps": 13.8, "partly_crystallised": false, "density_g_cm3": 2.403, "optical_permittivity_zz": 2.515, "gap_ev": {"r2scan": 4.092, "hse06": 5.416, "dielectric_dependent_pbe0": 7.755, "dielectric_dependent_pbe0_with_vibrations": 7.017}, "cations": {"Si": {"anions_around": 4.0, "median_bond_angstrom": 1.62}, "Ti": {"anions_around": 4.364, "median_bond_angstrom": 1.821}}, "largest_force_left_ev_angstrom": 0.032, "structure_from_learned_potential": {"lattice_angstrom": [[11.904, 0.0, 0.0], [0.0, 11.904, 0.0], [0.0, 0.0, 11.904]], "sites_fractional": [["O", 0.6369, 0.9219, 0.647], ["Si", 0.8188, 0.7268, 0.4661], ["O", 0.9339, 0.0151, 0.341], ["O", 0.2295, 0.9326, 0.2226], ["Si", 0.9226, 0.5571, 0.0369], ["O", 0.9881, 0.3458, 0.8506], ["Si", 0.2244, 0.3839, 0.567], ["O", 0.0382, 0.4893, 0.0116], ["O", 0.6885, 0.0041, 0.4436], ["Si", 0.1551, 0.0904, 0.7508], ["O", 0.5384, 0.1185, 0.2192], ["O", 0.4492, 0.3139, 0.3092], ["O", 0.6699, 0.1328, 0.631], ["Ti", 0.9868, 0.5343, 0.5483], ["O", 0.6945, 0.6304, 0.7431], ["O", 0.9606, 0.2497, 0.2556], ["O", 0.0999, 0.7599, 0.7793], ["Ti", 0.5452, 0.7426, 0.3993], ["Si", 0.1666, 0.1536, 0.5021], ["O", 0.909, 0.5232, 0.6842], ["O", 0.1864, 0.0825, 0.6173], ["Si", 0.52, 0.9064, 0.7151], ["Si", 0.7194, 0.4432, 0.1319], ["O", 0.9574, 0.6795, 0.0821], ["Ti", 0.6329, 0.9998, 0.2978], ["O", 0.4368, 0.6537, 0.0959], ["O", 0.0353, 0.1938, 0.5049], ["O", 0.7317, 0.1502, 0.2748], ["Si", 0.0504, 0.8727, 0.8372], ["Si", 0.0746, 0.2428, 0.1797], ["O", 0.714, 0.3422, 0.0399], ["O", 0.455, 0.7402, 0.5219], ["O", 0.0735, 0.6568, 0.5841], ["O", 0.4169, 0.2697, 0.095], ["O", 0.926, 0.3972, 0.4944], ["Ti", 0.5939, 0.2642, 0.2918], ["O", 0.7237, 0.3913, 0.8097], ["Ti", 0.8696, 0.1519, 0.3304], ["O", 0.8544, 0.8126, 0.3659], ["Si", 0.7104, 0.012, 0.5776], ["O", 0.8888, 0.6124, 0.4573], ["Si", 0.2117, 0.0625, 0.2551], ["Si", 0.5473, 0.0486, 0.9294], ["O", 0.525, 0.7819, 0.7678], ["O", 0.8443, 0.9989, 0.6029], ["O", 0.2, 0.3636, 0.9161], ["O", 0.8465, 0.4928, 0.1315], ["Ti", 0.4587, 0.4282, 0.6783], ["Si", 0.5646, 0.6474, 0.0508], ["O", 0.3443, 0.4898, 0.204], ["O", 0.3253, 0.1245, 0.2138], ["O", 0.5905, 0.3664, 0.6255], ["O", 0.712, 0.9356, 0.1873], ["Si", 0.9562, 0.8828, 0.3117], ["O", 0.447, 0.0577, 0.024], ["O", 0.0311, 0.1447, 0.7654], ["O", 0.2432, 0.2653, 0.4986], ["O", 0.9275, 0.8951, 0.7778], ["O", 0.835, 0.1913, 0.8691], ["O", 0.5966, 0.1728, 0.9062], ["O", 0.3504, 0.4385, 0.5738], ["O", 0.5004, 0.9964, 0.8142], ["O", 0.8837, 0.2678, 0.6664], ["Si", 0.1192, 0.7655, 0.6435], ["O", 0.8186, 0.8411, 0.015], ["O", 0.1828, 0.3136, 0.224], ["Si", 0.3849, 0.6189, 0.2169], ["Si", 0.4322, 0.1385, 0.131], ["Si", 0.6983, 0.8764, 0.0644], ["O", 0.0433, 0.8743, 0.5986], ["O", 0.4155, 0.924, 0.6295], ["O", 0.5411, 0.8812, 0.3285], ["O", 0.1285, 0.4601, 0.5172], ["O", 0.0461, 0.2738, 0.0508], ["O", 0.6233, 0.7655, 0.0815], ["Si", 0.5679, 0.6551, 0.786], ["Ti", 0.2195, 0.8192, 0.3199], ["Si", 0.2589, 0.3069, 0.806], ["Ti", 0.7112, 0.2745, 0.905], ["O", 0.305, 0.869, 0.4344], ["O", 0.5627, 0.6274, 0.9182], ["O", 0.4856, 0.6365, 0.3083], ["O", 0.1089, 0.1104, 0.1823], ["O", 0.2521, 0.7783, 0.6237], ["O", 0.824, 0.2142, 0.4717], ["O", 0.8496, 0.5678, 0.9228], ["O", 0.4837, 0.5687, 0.7238], ["O", 0.6418, 0.9645, 0.9788], ["O", 0.3882, 0.3468, 0.7891], ["Si", 0.9311, 0.273, 0.5373], ["Si", 0.0701, 0.3695, 0.9576], ["Si", 0.9434, 0.8125, 0.0605], ["Ti", 0.684, 0.2646, 0.5633], ["O", 0.1912, 0.0826, 0.389], ["O", 0.9622, 0.8768, 0.1769], ["O", 0.6072, 0.2427, 0.439], ["O", 0.1887, 0.3471, 0.6957], ["O", 0.6324, 0.5441, 0.1066], ["O", 0.2468, 0.1703, 0.8133], ["Si", 0.9131, 0.8873, 0.6415], ["Si", 0.9358, 0.2354, 0.79], ["O", 0.2784, 0.6951, 0.2538], ["O", 0.6782, 0.3836, 0.2479], ["Si", 0.3552, 0.8282, 0.5538], ["O", 0.0727, 0.829, 0.3579], ["Ti", 0.3371, 0.3409, 0.2105], ["Ti", 0.7994, 0.527, 0.7849], ["O", 0.8405, 0.7843, 0.5892], ["O", 0.6847, 0.7078, 0.4462], ["O", 0.0336, 0.8573, 0.9699], ["O", 0.1439, 0.9702, 0.8119]]}, "structure_after_r2scan": {"lattice_angstrom": [[11.81, 0.179, 0.178], [0.179, 12.025, 0.097], [0.178, 0.097, 11.881]], "sites_fractional": [["O", 0.6329, 0.9179, 0.6406], ["Si", 0.8265, 0.7262, 0.4747], ["O", 0.9363, 0.0169, 0.336], ["O", 0.2251, 0.9295, 0.2241], ["Si", 0.915, 0.559, 0.0318], ["O", 0.9811, 0.3471, 0.8476], ["Si", 0.2291, 0.383, 0.5548], ["O", 0.0324, 0.4908, 0.0022], ["O", 0.697, 0.0105, 0.4418], ["Si", 0.1529, 0.0923, 0.7481], ["O", 0.5435, 0.1205, 0.2179], ["O", 0.4438, 0.3088, 0.3066], ["O", 0.6721, 0.1266, 0.6321], ["Ti", 0.9979, 0.5337, 0.5492], ["O", 0.6846, 0.6276, 0.7379], ["O", 0.9627, 0.251, 0.2569], ["O", 0.1173, 0.7627, 0.7929], ["Ti", 0.5571, 0.7395, 0.402], ["Si", 0.1625, 0.1528, 0.4985], ["O", 0.9005, 0.5172, 0.6792], ["O", 0.1849, 0.0821, 0.614], ["Si", 0.5156, 0.9058, 0.7143], ["Si", 0.7115, 0.4447, 0.1328], ["O", 0.9516, 0.6769, 0.0793], ["Ti", 0.6361, 0.0006, 0.2984], ["O", 0.4361, 0.6712, 0.1044], ["O", 0.0276, 0.1877, 0.5038], ["O", 0.7352, 0.1543, 0.2724], ["Si", 0.057, 0.8742, 0.8433], ["Si", 0.0773, 0.246, 0.176], ["O", 0.7011, 0.3422, 0.0459], ["O", 0.4645, 0.7437, 0.5242], ["O", 0.0785, 0.6397, 0.6196], ["O", 0.4147, 0.2687, 0.0948], ["O", 0.9422, 0.3987, 0.4975], ["Ti", 0.5937, 0.2633, 0.2923], ["O", 0.7171, 0.3951, 0.8153], ["Ti", 0.8707, 0.1545, 0.3312], ["O", 0.8508, 0.8226, 0.3798], ["Si", 0.7129, 0.0069, 0.5768], ["O", 0.913, 0.622, 0.4552], ["Si", 0.2124, 0.0597, 0.2533], ["Si", 0.5476, 0.0516, 0.9235], ["O", 0.5167, 0.7818, 0.7672], ["O", 0.8467, 0.987, 0.6036], ["O", 0.1946, 0.3636, 0.9052], ["O", 0.8396, 0.4907, 0.1264], ["Ti", 0.4579, 0.4291, 0.6738], ["Si", 0.5618, 0.6546, 0.0485], ["O", 0.3553, 0.4964, 0.2049], ["O", 0.3313, 0.1126, 0.2174], ["O", 0.5947, 0.3667, 0.6268], ["O", 0.7084, 0.9377, 0.1805], ["Si", 0.9552, 0.8833, 0.317], ["O", 0.4503, 0.0599, 0.0246], ["O", 0.0274, 0.1478, 0.7645], ["O", 0.2364, 0.2636, 0.4891], ["O", 0.9328, 0.889, 0.7836], ["O", 0.8303, 0.1955, 0.875], ["O", 0.5913, 0.1759, 0.8985], ["O", 0.3584, 0.4275, 0.5623], ["O", 0.5001, 0.9975, 0.8117], ["O", 0.8767, 0.2685, 0.6672], ["Si", 0.1273, 0.7533, 0.6565], ["O", 0.8245, 0.8468, 0.0132], ["O", 0.1838, 0.3167, 0.2164], ["Si", 0.39, 0.624, 0.2252], ["Si", 0.435, 0.1386, 0.1323], ["Si", 0.6992, 0.8797, 0.0575], ["O", 0.0488, 0.8579, 0.6039], ["O", 0.4082, 0.9233, 0.6326], ["O", 0.5524, 0.8811, 0.3373], ["O", 0.1436, 0.4708, 0.5009], ["O", 0.0438, 0.278, 0.0486], ["O", 0.627, 0.7685, 0.0695], ["Si", 0.5564, 0.6533, 0.7843], ["Ti", 0.2195, 0.8215, 0.3287], ["Si", 0.2549, 0.3067, 0.7948], ["Ti", 0.7025, 0.2783, 0.909], ["O", 0.3065, 0.8732, 0.4382], ["O", 0.5511, 0.6279, 0.918], ["O", 0.4927, 0.6391, 0.3125], ["O", 0.1159, 0.1151, 0.1764], ["O", 0.259, 0.7627, 0.6209], ["O", 0.8196, 0.2294, 0.4693], ["O", 0.8419, 0.5743, 0.9195], ["O", 0.4734, 0.5684, 0.7244], ["O", 0.6466, 0.9687, 0.9697], ["O", 0.3857, 0.3434, 0.7802], ["Si", 0.9281, 0.2761, 0.5382], ["Si", 0.0642, 0.3708, 0.951], ["Si", 0.9453, 0.8104, 0.0636], ["Ti", 0.6766, 0.2569, 0.5603], ["O", 0.1867, 0.0807, 0.3865], ["O", 0.9603, 0.8652, 0.1836], ["O", 0.5963, 0.2344, 0.4404], ["O", 0.1867, 0.3499, 0.6843], ["O", 0.6259, 0.5486, 0.1065], ["O", 0.2439, 0.1718, 0.8045], ["Si", 0.9169, 0.8766, 0.648], ["Si", 0.9294, 0.2386, 0.7906], ["O", 0.2789, 0.6938, 0.2703], ["O", 0.6718, 0.3873, 0.2529], ["Si", 0.3577, 0.8275, 0.5553], ["O", 0.0706, 0.8291, 0.3678], ["Ti", 0.3379, 0.349, 0.2076], ["Ti", 0.793, 0.5276, 0.7838], ["O", 0.8441, 0.7751, 0.6009], ["O", 0.6949, 0.6972, 0.4541], ["O", 0.0403, 0.8586, 0.9772], ["O", 0.1437, 0.9742, 0.8128]]}, "run_times": ["r²SCAN and HSE06 on the channel's crystal in our DFT code (8 atoms): 28 s on 16 vCPUs (AMD EPYC).", "melt, quench and vibrations of the glass with PET-MAD, 6 runs (111 atoms): 951 to 2,157 s each on 4 vCPUs (AMD EPYC, Intel Xeon).", "r²SCAN relaxation of the glass in our DFT code, 6 runs (111 atoms): 108 to 285 s each on 16 vCPUs (AMD EPYC).", "levels of the glass in our DFT code, once with HSE06 and twice with dielectric-dependent PBE0, 6 runs (111 atoms): 272 to 908 s each on 16 vCPUs (AMD EPYC, Intel Xeon).", "melt and quench of the insulator on the channel with PET-MAD, 10 runs (250 atoms): 1,313 to 2,666 s each on 16 vCPUs (AMD EPYC).", "r²SCAN relaxation of the stack in our DFT code, 10 runs (250 atoms): 185 to 471 s each on 16 vCPUs (AMD EPYC, Intel Xeon)."]}